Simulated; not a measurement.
{"formula": "VRh5Al4", "space_group": "P4/mmm", "property": "magnetic ground state among collinear orders", "method": {"name": "r²SCAN", "program": "dft", "known_error": "On metals of V to Ni other than oxides and halides in our tests, it told rightly whether a magnet has a net moment or is an antiferromagnet in 82 of 96, made strong magnets' net moments 14% too large on average, and gave moments to 13 of 22 that have no magnetic order. Its competing phases and elements may have used any of our builds. Put on one zero, their energies agreed within 0.13 meV per atom in nine of ten, but about one magnetic run in fifty ended in another state."}, "notes": ["The moments are spins alone, and a site's is that within a sphere whose radius is about 0.4 of its atom's shortest bond.", "Plain r²SCAN's moments in the antiferromagnetic metals that we tested were about right where the measured ones are large, but 1 to 2 μB too high where those are about 2 μB or less. Plain r²SCAN also gives moments, small or large, to many metals that have no magnetic order."], "caution": "Some of these results are doubtful; see the notes after them.", "structure": {"cell": {"a": 2.924, "c": 15.594}, "sites": [["V", "1a", 0, 0, 0], ["Rh", "1d", 0.5, 0.5, 0.5], ["Rh", "2h", 0.5, 0.5, 0.1104], ["Rh", "2h", 0.5, 0.5, 0.3065], ["Al", "2g", 0, 0, 0.2063], ["Al", "2g", 0, 0, 0.4024]], "relaxed_in": "r²SCAN", "starting_structure": "a calculated one from the Alexandria database"}, "values": {"magnetic_order": "antiferromagnetic", "kind_of_order_is_decided_in_this_method": true, "net_moment_μB_per_formula_unit": 0.0, "site_moments_μB": {"V": [1.32, -1.32]}, "list_of_orders": [{"order": "the ground state's order (spins opposed in half of the V–V pairs at 2.92 Å and half at 15.64 Å)", "energy_meV_per_magnetic_atom": -21}, {"order": "spins opposed in half of the V–V pairs at 2.92 Å and all at 15.64 Å", "energy_meV_per_magnetic_atom": -20}, {"order": "spins opposed in half of the V–V pairs at 2.92 Å and none at 15.64 Å", "energy_meV_per_magnetic_atom": -17.7}, {"order": "spins opposed in 1/4 of the V–V pairs at 2.92 Å and all at 15.64 Å", "energy_meV_per_magnetic_atom": -10.5}, {"order": "parallel spins", "energy_meV_per_magnetic_atom": 0}, {"order": "spins opposed in all of the V–V pairs at 2.92 Å and none at 15.64 Å (1.0 μB on V)", "energy_meV_per_magnetic_atom": 27}]}, "ground_state": {"method": "r²SCAN", "program": "dft", "energy_above_hull_meV_per_atom": 19}, "notes_on_the_results": {"notes": ["By their coarse meshes of k-points, the list's energies can be several meV off.", "Spins are opposed in half of the V–V pairs at 2.92 Å and in half at 4.14 Å. The spins form (111) layers 2.0 Å apart, two up and two down.", "This is the lowest state found from 11 collinear starts. The list's distances and energies, per V, are from rougher runs with fewer k-points, on the structure relaxed from parallel spins. With the two compared states relaxed and with the full k-points, this state lies 28 meV per V below parallel spins. The list leaves out further states, from −1.7 up.", "In its magnetic order, a distortion shifts atoms by up to 0.04 Å, which is averaged out in the structure that is given."]}}